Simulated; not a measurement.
{"formula": "K2PaNpTe4", "space_group": "P2/m", "property": "relaxed structure and formation energy", "method": {"name": "r²SCAN+rVV10", "program": "dft", "known_error": "On compounds of Pa to Cm in our tests, with or without rVV10, it missed over 50 measured formation enthalpies by 0.07 to 0.08 eV per atom and 147 volumes by 2.2% on average. Its competing phases and elements may have used any of our builds."}, "notes": ["A learned potential took the relaxation's first steps, and DFT finished it. No distortion of lower symmetry was looked for, except any that an order of spins or orbitals brings, so the crystal may be unstable against one.", "In our tests the cohesive energies of Th to Cm missed by up to 1 eV per atom.", "The states at the Fermi level are averaged over about 0.1 eV.", "A label such as K1 counts that element's sites, in the structure's order.", "The formation energy is relative to bcc K, tetragonal Pa, α-Np and trigonal Te.", "Our list of phases has no other structure of this formula, so none was compared.", "Few compounds of Pa have been made, so a missing competing phase is likelier than usual.", "A partly filled 5f shell has several states in r²SCAN, and a calculation can end in one that is up to 0.1 eV per atom above the lowest, with another gap and another ranking of the magnetic orders. In our tests, r²SCAN's volumes for metals with moments on uranium, plutonium or americium ran from 6% too small to 15% too large.", "The moments on protactinium and neptunium are the spins alone, without the orbital moment, which opposes the spin and is usually as large or larger. The real moments on protactinium and neptunium, and their order, may be quite different, and in many such metals they vanish.", "Protactinium and neptunium have no stable isotopes, so this crystal is radioactive.", "r²SCAN+rVV10 can give a metal moments that are too large, or that the real one lacks, and can choose the wrong order."], "caution": "Some of these results are doubtful; see the notes after them.", "values": {"formation_energy_eV_per_atom": -1.288, "energy_above_hull_meV_per_atom": 12, "cohesive_energy_eV_per_atom": 4.24, "band_gap_eV": 0.0, "states_at_fermi_level_per_eV_per_atom": 0.27, "unenhanced_sommerfeld_coefficient_mJ_per_K2_per_mol_of_atoms": 0.63, "density_g_per_cm3": 6.09, "volume_Å3_per_atom": 36.03, "magnetic_order": "ferromagnetic", "kind_of_order_is_decided_in_this_method": false, "net_moment_μB_per_formula_unit": 6.0, "formation_energy_with_spin_orbit_eV_per_atom": -1.252, "band_gap_with_spin_orbit_eV": 0.0, "states_at_fermi_level_with_spin_orbit_per_eV_per_atom": 0.34, "dimensions_of_bonding": 3, "is_polar": false, "nearest_neighbours_Å": {"Pa–Te": 3.14, "Np–Te": 3.17, "K–Te": 3.47}, "neighbours": {"K1": "6 Te at 3.47 Å [KTe₆ octahedron, angles 80 to 100°]", "K2": "6 Te (4 at 3.48 and 2 at 3.49 Å) [KTe₆ octahedron, angles 80 to 100°]", "Pa": "6 Te (2 at 3.14 and 4 at 3.15 Å) [PaTe₆ octahedron]", "Np": "6 Te at 3.17 Å [NpTe₆ octahedron]", "Te1": "2 Pa at 3.15 Å, 1 Np at 3.17 Å and 3 K (1 at 3.47 and 2 at 3.48 Å)", "Te2": "1 Pa at 3.14 Å, 2 Np at 3.17 Å and 3 K (2 at 3.47 and 1 at 3.49 Å)"}, "lowest_mixture_of_other_formulas": [{"formula": "KNpTe2", "space_group": "R-3m", "share_of_atoms": 0.5, "formation_energy_eV_per_atom": -1.435, "structure_is_from": "Alexandria"}, {"formula": "K2PaTe3", "space_group": "C2/m", "share_of_atoms": 0.375, "formation_energy_eV_per_atom": -1.274, "structure_is_by_analogy": true}, {"formula": "Pa2Te3", "space_group": "Pnma", "share_of_atoms": 0.099, "formation_energy_eV_per_atom": -0.994, "structure_is_by_analogy": true}, {"formula": "Pa7Te", "space_group": "Fm-3m", "share_of_atoms": 0.026, "formation_energy_eV_per_atom": -0.245, "structure_is_from": "Alexandria"}], "energy_above_that_mixture_meV_per_atom": 12}, "structure": {"cell": {"a": 7.87, "b": 4.467, "c": 8.583, "beta": 107.16}, "sites": [["K", "1a", 0, 0, 0], ["K", "1e", 0.5, 0.5, 0], ["Pa", "1f", 0, 0.5, 0.5], ["Np", "1g", 0.5, 0, 0.5], ["Te", "2m", 0.2384, 0, 0.7186], ["Te", "2n", 0.2571, 0.5, 0.2812]], "relaxed_in": "r²SCAN+rVV10", "before_relaxation": {"source": "a calculated one from the Alexandria database", "space_group": "P2/m", "cell": {"a": 7.757, "b": 4.469, "c": 8.755, "beta": 107.04}, "sites": [["K", "1a", 0, 0, 0], ["K", "1e", 0.5, 0.5, 0], ["Pa", "1f", 0, 0.5, 0.5], ["Np", "1g", 0.5, 0, 0.5], ["Te", "2m", 0.2348, 0, 0.7138], ["Te", "2n", 0.2584, 0.5, 0.2868]]}}, "notes_on_the_results": {"notes": ["The values with spin–orbit coupling rest on a further run, with no atom moved and the spins started along c. All the others leave it out. With Pa to Cm we haven't tested the coupling's effect on the formation energy against measurement, and it can differ much between functionals and between programs. The coupling's change in the states at the Fermi level is only rough, above all near a band's edge, since its tetrahedra aren't corrected for the bands' curvature.", "The hull is built from a list of measured and predicted phases of these elements, in the same method. Most of those were relaxed by a learned potential and then loosely by DFT, which in a few left the potential's cell as it was. Where a further search of such a phase's structure and magnetic order ended lower and lowers the hull, that result counts.", "Through its 6 Te, Pa shares edges with 2 Pa and 4 Np. Through its 6 Te, Np shares edges with 4 Pa and 2 Np. That count leaves out K.", "The magnetic order is undecided, since the lowest states are too close to rank with confidence.", "It has no gap, as the valence and conduction bands overlap, by at least 0.37 eV. DFT can miss strong correlation in the 5f bands of protactinium and neptunium, so the real states at the Fermi level may be quite different.", "With spin–orbit coupling it has no gap, as the valence and conduction bands, of both spins together, overlap by at least 0.47 eV. Without it there is none, as they overlap by at least 0.37 eV. The two overlaps come from different k-points, so a change in them needn't all be the coupling's."]}, "run_times": {"relaxation_and_ground_state": ["The learned potential PET-OMat, first guess at the structure, which DFT may not use (8 atoms): 9 s on 4 vCPUs (AMD EPYC).", "r²SCAN+rVV10 single point (8 atoms, 32 k-points, spin-polarised): 2.9 min on 4 vCPUs (Intel Xeon).", "r²SCAN+rVV10 single point, 13 runs (spin-polarised, light settings): from 39 s (8 atoms, 168 k-points) to 18 min (32 atoms, 48 k-points) on 16 vCPUs, summing to 37 min.", "r²SCAN+rVV10 relaxation, 5 runs (spin-polarised): from 5.0 min to 7.8 min (both of those: 8 atoms, 320 k-points, 4 steps) on 16 vCPUs (Intel Xeon), summing to 33 min.", "r²SCAN+rVV10 single point with band energies, 3 runs (8 atoms, 320 k-points, spin-polarised): from 87 s (bands at 1 k-point) to 2.5 min (bands at 251 k-points) on 16 vCPUs, summing to 5.7 min.", "r²SCAN+rVV10 single point with density of states (8 atoms, 72 k-points, 576-point k-mesh for the density of states, spin-polarised): 2.2 min on 16 vCPUs (Intel Xeon).", "r²SCAN+rVV10+SOC single point with density of states (8 atoms, 72 k-points, 576-point k-mesh for the density of states): 8.0 min on 16 vCPUs (Intel Xeon).", "r²SCAN+rVV10+SOC single point with band energies (8 atoms, 72 k-points, bands at 16 k-points): 3.0 min on 16 vCPUs (Intel Xeon).", "Together these used 24 vCPU-hours."]}}